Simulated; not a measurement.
{"series": "added X (2.6 per nm², or 1/4 for each (1×1) cell of the unreconstructed face), on bare NbN(100)", "what_changes": "the halogen X", "about": "These values are gathered from the members' own records, and the series may have further members that aren't given here. A pair of members is compared in the methods that have both. The methods disagree on it if two put it in opposite orders, each by more than any stated margin, and it's otherwise too close to tell if one is within that margin. Signs are counted likewise. A percentage is null where the mean size is within the margin. Agreement between methods doesn't show that they're right.", "quantities": [{"quantity": "the mean energy of 1/2 X₂(g) → X(surface), in eV", "methods_and_checks": ["r²SCAN+rVV10, on the lowest structures that a search on learned potentials and DFT's relaxations found. A mean or a change counts from the starting surface. RPBE and rev-vdW-DF2 are single points on the r²SCAN+rVV10 structures and lattice, and of those only rev-vdW-DF2 has dispersion. The cell keeps the untreated lattice, so a modified layer can be strained. Energies have no zero-point, thermal or spin–orbit terms, and none is a barrier. These values haven't been checked against measurements."], "members": [{"member": "F", "note": "The added atoms lie on the surface, and break none of its back bonds.", "r²SCAN+rVV10": -4.5, "RPBE": -3.96, "rev-vdW-DF2": -4.22}, {"member": "Cl", "note": "The added atoms lie on the surface, and break none of its back bonds.", "r²SCAN+rVV10": -2.74, "RPBE": -2.14, "rev-vdW-DF2": -2.46}, {"member": "Br", "note": "The added atoms lie on the surface, and break none of its back bonds.", "r²SCAN+rVV10": -2.43, "RPBE": -1.78, "rev-vdW-DF2": -2.14}, {"member": "I", "note": "The added atoms lie on the surface, and break none of its back bonds.", "r²SCAN+rVV10": -2.01, "RPBE": -1.34, "rev-vdW-DF2": -1.76}], "agreement": {"margin": 0.03, "all methods": {"on_each_member's_sign": {"agree": 4, "disagree": 0}, "on_each_pair's_order": {"agree": 6, "disagree": 0}}, "RPBE against r²SCAN+rVV10": {"on_each_member's_sign": {"agree": 4, "disagree": 0}, "on_each_pair's_order": {"agree": 6, "disagree": 0}, "mean_difference": 0.615, "mean_absolute_difference_as_percent_of_the_mean_size": 21.1, "mean_absolute_difference_in_changes_between_members_as_percent_of_their_mean_size": 5.7}, "rev-vdW-DF2 against r²SCAN+rVV10": {"on_each_member's_sign": {"agree": 4, "disagree": 0}, "on_each_pair's_order": {"agree": 6, "disagree": 0}, "mean_difference": 0.275, "mean_absolute_difference_as_percent_of_the_mean_size": 9.4, "mean_absolute_difference_in_changes_between_members_as_percent_of_their_mean_size": 1.5}}}, {"quantity": "the change of the work function, in eV", "methods_and_checks": ["r²SCAN+rVV10, on the lowest structures that a search on learned potentials and DFT's relaxations found. A mean or a change counts from the starting surface. RPBE and rev-vdW-DF2 are single points on the r²SCAN+rVV10 structures and lattice, and of those only rev-vdW-DF2 has dispersion. The cell keeps the untreated lattice, so a modified layer can be strained. Energies have no zero-point, thermal or spin–orbit terms, and none is a barrier. These values haven't been checked against measurements."], "members": [{"member": "F", "r²SCAN+rVV10": 1.41, "RPBE": 1.39, "rev-vdW-DF2": 1.31}, {"member": "Cl", "r²SCAN+rVV10": 2.04, "RPBE": 2.02, "rev-vdW-DF2": 1.85}, {"member": "Br", "r²SCAN+rVV10": 2.14, "RPBE": 2.1, "rev-vdW-DF2": 1.9}, {"member": "I", "r²SCAN+rVV10": 2.22, "RPBE": 2.17, "rev-vdW-DF2": 1.93}], "agreement": {"margin": 0.03, "all methods": {"on_each_member's_sign": {"agree": 4, "disagree": 0}, "on_each_pair's_order": {"agree": 5, "disagree": 0, "too_close_to_tell": 1}}, "RPBE against r²SCAN+rVV10": {"on_each_member's_sign": {"agree": 4, "disagree": 0}, "on_each_pair's_order": {"agree": 6, "disagree": 0}, "mean_difference": -0.0325, "mean_absolute_difference_as_percent_of_the_mean_size": 1.7, "mean_absolute_difference_in_changes_between_members_as_percent_of_their_mean_size": 4.3}, "rev-vdW-DF2 against r²SCAN+rVV10": {"on_each_member's_sign": {"agree": 4, "disagree": 0}, "on_each_pair's_order": {"agree": 5, "disagree": 0, "too_close_to_tell": 1}, "mean_difference": -0.205, "mean_absolute_difference_as_percent_of_the_mean_size": 10.5, "mean_absolute_difference_in_changes_between_members_as_percent_of_their_mean_size": 24.5}}}, {"quantity": "the energy to take off NbX(g), in eV", "methods_and_checks": ["r²SCAN+rVV10. Each value is one local removal from the lowest structure that a search found, with ligands from within 5 Å. What stays behind was only relaxed, so a value is an upper bound, and can jump by several eV between members with the atom that was within reach and how well its hole heals. All the methods share those structures, so their agreement doesn't make such a jump a trend in etching. None has been checked against a measurement. RPBE and rev-vdW-DF2 are single points on the r²SCAN+rVV10 structures and lattice, and of those only rev-vdW-DF2 has dispersion. The cell keeps the untreated lattice, so a modified layer can be strained. Energies have no zero-point, thermal or spin–orbit terms, and none is a barrier."], "members": [{"member": "F", "note": "Bonds cut: 5 Nb–N. It had 1 of its 1 ligand already.", "r²SCAN+rVV10": 7.98, "RPBE": 6.88, "rev-vdW-DF2": 8.42}, {"member": "Cl", "note": "Bonds cut: 5 Nb–N. It had 1 of its 1 ligand already.", "r²SCAN+rVV10": 7.9, "RPBE": 6.72, "rev-vdW-DF2": 8.42}, {"member": "Br", "note": "Bonds cut: 5 Nb–N. It had 1 of its 1 ligand already.", "r²SCAN+rVV10": 7.94, "RPBE": 6.72, "rev-vdW-DF2": 8.47}, {"member": "I", "note": "Bonds cut: 5 Nb–N. It had 1 of its 1 ligand already.", "r²SCAN+rVV10": 8.01, "RPBE": 6.73, "rev-vdW-DF2": 8.57}], "agreement": {"margin": 0.03, "all methods": {"on_each_member's_sign": {"agree": 4, "disagree": 0}, "on_each_pair's_order": {"agree": 0, "disagree": 2, "too_close_to_tell": 4}}, "RPBE against r²SCAN+rVV10": {"on_each_member's_sign": {"agree": 4, "disagree": 0}, "on_each_pair's_order": {"agree": 2, "disagree": 0, "too_close_to_tell": 4}, "mean_difference": -1.2, "mean_absolute_difference_as_percent_of_the_mean_size": 15.0, "mean_absolute_difference_in_changes_between_members_as_percent_of_their_mean_size": 156.8}, "rev-vdW-DF2 against r²SCAN+rVV10": {"on_each_member's_sign": {"agree": 4, "disagree": 0}, "on_each_pair's_order": {"agree": 3, "disagree": 1, "too_close_to_tell": 2}, "mean_difference": 0.512, "mean_absolute_difference_as_percent_of_the_mean_size": 6.4, "mean_absolute_difference_in_changes_between_members_as_percent_of_their_mean_size": 100.0}}}]}